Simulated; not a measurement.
{"formula": "BaYAu2Sb2", "space_group": "P-3m1", "property": "plasma frequency and Fermi velocity", "method": {"name": "r²SCAN+rVV10", "program": "The DFT code and BoltzTraP2 26.3.1", "known_error": "In our tests on 28 metals, its plasma frequencies missed the measured ones by 13% in the median and were mostly too high, most of all in the magnets Fe and FeSn, at 1.7 and 2.6 times the measured."}, "notes": ["BoltzTraP2 interpolated the bands from 429 irreducible k-points. The sums over the Fermi surface are at 300 K, without spin–orbit coupling. The plasma frequency is Drude's, unscreened. All electrons are taken to have one mean free path λ, which isn't calculated. Correlations that make electrons heavier are left out."], "values": {"plasma_frequency_eV": 2.4, "rms_fermi_velocity_1e5_m_per_s": 3.53, "resistivity_times_mean_free_path_1e-16_ohm_m2": 32.9, "lowest_plasma_frequency_eV": 0.9, "highest_plasma_frequency_eV": 2.87, "resistivity_times_mean_free_path_along_best_axis_1e-16_ohm_m2": 23.5, "resistivity_times_mean_free_path_along_worst_axis_1e-16_ohm_m2": 159}, "structure": {"cell": {"a": 4.624, "c": 8.828}, "sites": [["Ba", "1a", 0, 0, 0], ["Y", "1b", 0, 0, 0.5], ["Au", "2d", "1/3", "2/3", 0.3167], ["Sb", "2d", "1/3", "2/3", 0.7398]], "relaxed_in": "r²SCAN+rVV10", "starting_structure": "a calculated one from the Alexandria database"}, "ground_state": {"method": "r²SCAN+rVV10", "program": "dft", "energy_above_hull_meV_per_atom": 65, "magnetic_order": "none"}, "notes_on_the_results": {"notes": ["The plasma frequency is 2.87 eV in the ab plane and 0.90 along c, with a root mean square of 2.40. On their own k-mesh, these sums have 0.48 states per eV and atom at the Fermi level.", "The resistivity times λ is 23.5 × 10⁻¹⁶ Ω m² in the ab plane and 159 along c, with a harmonic mean of 32.9."]}, "run_times": {"this_property": ["r²SCAN+rVV10 single point with band energies (6 atoms, 375 k-points, bands at 69 k-points): 16 s on 4 vCPUs (AMD EPYC).", "r²SCAN+rVV10 single point with band energies, 4 runs (6 atoms, 375 k-points): from 10 s (bands at 161 k-points) to 12 s (bands at 320 k-points) on 16 vCPUs (AMD EPYC), summing to 43 s.", "BoltzTraP2, band interpolation and Boltzmann transport, 3 runs (6 atoms, 5 bands): from 5 s (69 irreducible k-points) to 6 s (161 irreducible k-points) on 4 vCPUs (AMD EPYC), summing to 16 s.", "Together these used 14 vCPU-minutes."]}}